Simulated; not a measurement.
{"formula": "LuNbO4", "space_group": "P2/c", "property": "refractive index and optical absorption", "method": {"name": "r²SCAN by independent particles, moved to HSE06's gap, without excitons, local fields, phonons or spin–orbit coupling", "program": "dft", "known_error": "In our tests on 54 crystals with direct gaps over 1.2 eV, it missed the refractive index measured below the gap by 3% on average, while Abbe numbers were about a quarter too high, and absorption near the edge was often only half the measured."}, "notes": ["r²SCAN puts lutetium's filled 4f level too high, so it may form the valence top here or mix into it, where a real crystal's doesn't.", "The onsets share the error of HSE06's gap. In our tests on 35 oxides of early transition metals to which it gave over 4 eV, HSE06's gap was always wider than the measured one, mostly an edge of absorption, by 1.0 eV on average.", "The remaining notes are on the crystal's structure and ground state.", "In a wide-gap oxide of Ti, V, Nb, Ta, Mo or W, the gap in r²SCAN is typically 0 to 15% below the measured edge of absorption, by our tests."], "structure": {"cell": {"a": 5.051, "b": 5.358, "c": 5.246, "beta": 95.29}, "sites": [["Lu", "2e", 0, 0.2409, 0.25], ["Nb", "2f", 0.5, 0.7088, 0.25], ["O", "4g", 0.2503, 0.0744, 0.5891], ["O", "4g", 0.2605, 0.4403, 0.9799]], "relaxed_in": "r²SCAN", "starting_structure": "a calculated one from the Materials Project"}, "values": {"refractive_index_at_long_wavelengths": 2.14, "electronic_permittivity": 4.59, "refractive_index_at_589_nm": 2.19, "refractive_index_at_589_nm_by_polarisation": {"at 9° from c": 2.14, "along b": 2.16, "nearly perpendicular to the bc plane": 2.27}, "birefringence_at_long_wavelengths": 0.123, "birefringence_at_589_nm": 0.135, "abbe_number": 36, "onset_of_direct_absorption_at_1_per_μm_eV": 5.31, "onset_above_band_gap_eV": 0.34, "onset_of_direct_absorption_at_10_per_μm_eV": 5.62, "direct_absorption_at_589_nm_per_μm": 0, "efficiency_of_an_ideal_solar_cell_0.5_μm_thick_by_direct_absorption_percent": 0.0}, "ground_state": {"method": "r²SCAN", "program": "dft", "energy_above_hull_meV_per_atom": 0, "magnetic_order": "none"}, "notes_on_the_results": {"notes": ["Every transition is moved up by 1.14 eV, which makes the least direct gap 5.22 eV, as in HSE06. The band gap in HSE06 is 4.97 eV, and without phonons nothing is absorbed between the two.", "The transition across r²SCAN's least direct gap, at Γ, is forbidden or nearly so: its Kane energy 2|p|²/m is under 0.01 eV. The first transition at that point whose mean Kane energy is 1 eV or more lies 0.91 eV higher.", "Some polarisation reaches 1 per μm at 5.26 eV, and at 5.36 eV all of them do, a spread of 0.10 eV. The first polarisation lies nearly perpendicular to the ab plane and the last along b, 90° apart.", "Up to 12 eV, the mean ε₂, smoothed, has peaks of 5.8 at 6.3 eV and 6.7 at 9.6 eV."]}, "run_times": {"this_property": ["HSE06 single point with band energies (12 atoms, 40 k-points, bands at 7 k-points): 15 s on 16 vCPUs (AMD EPYC).", "r²SCAN single point with independent-particle optics, 2 runs (12 atoms, 126 k-points): 18 s (1 k-point for the optics, 40 empty bands) and 4.5 min (53 empty bands) on 4 vCPUs (AMD EPYC).", "Together these used 23 vCPU-minutes."]}}